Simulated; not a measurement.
{"formula": "GdSb", "space_group": "Fm-3m", "property": "optical response and colour of a metal", "method": {"name": "r²SCAN+rVV10", "program": "dft", "known_error": "In our tests on 21 metals, its reflectance near 633 nm missed the measured one by 4 percentage points in the median, but by 19 to 28 in copper, TiN and AuAl₂, and in an earlier test by 38 in VN."}, "notes": ["The spectrum is that of independent particles, without local fields or spin–orbit coupling. The free electrons' damping isn't calculated, but taken as 0.1 eV. The transitions between bands are smeared by 0.1 eV, and their lifetimes, which would smooth peaks and dips, are left out.", "A reflectance is a flat surface's at normal incidence, and the colour is that of its mirror reflection in daylight. They and ε are means over polarisations. The film is free-standing and has that mean ε, and the sunlight is AM1.5G. The sphere is far smaller than the wavelength, and a value for a range is a mean over photon energy. The dip is the lowest clear local minimum from 390 to 750 nm, and its place is only rough.", "These are the figures of the magnetic order that is given, and can change much with that order. The plasma energy and colour can be far off if the moments are false. r²SCAN+rVV10 misplaces the f levels of Gd, so the transitions from or to them are unreliable.", "The lowest plasmon is taken as the first energy at which ε₁ rises through zero with an ε₂ under 2, or under 5 if that zero is sharp. The strongest peak of energy loss can lie far higher. Over 8 eV ε₁ often grazes zero, so the plasmon can be many eV wide, and another zero could have counted. Its energy hasn't been tested against measurement."], "caution": "The crystal's structure or ground state is in some doubt; see the notes after the results.", "structure": {"cell": {"a": 6.236}, "sites": [["Gd", "4a", 0, 0, 0], ["Sb", "4b", 0.5, 0.5, 0.5]], "relaxed_in": "r²SCAN+rVV10", "starting_structure": "a measured one from the Crystallography Open Database"}, "values": {"unscreened_plasma_energy_of_free_electrons_eV": 1.95, "lowest_plasmon_eV": 14.99, "interband_onset_eV": null, "reflectance_percent": {"450 nm": 37, "550 nm": 39, "633 nm": 40, "650 nm": 40}, "permittivity_at_633_nm": {"ε1": 8.0, "ε2": 13}, "dip_in_reflectance": {"wavelength_nm": 500, "reflectance_percent": 36}, "interband_ε2": {"0.5 eV": 1.2, "0.75 eV": 4.5, "1 eV": 14, "1.25 eV": 16, "1.5 eV": 14, "2 eV": 13, "3 eV": 10, "5 eV": 10}, "colour_CIELAB": {"L*": 69, "a*": 2, "b*": 3, "C*": 4}, "sunlight_absorbed_by_an_opaque_piece_percent": 59, "daylight_through_a_10_nm_film_percent": 36, "width_of_hyperbolic_range_eV": null, "absorption_of_a_small_sphere_in_water_um2_per_um3": {"400 to 700 nm": 13, "700 to 1350 nm": 4.9}, "mean_interband_ε2_from_800_to_2500_nm": 11}, "ground_state": {"method": "r²SCAN+rVV10", "program": "dft", "energy_above_hull_meV_per_atom": 0, "magnetic_order": "antiferromagnetic"}, "notes_on_the_results": {"notes": ["The mean ε₁ first rises through zero at 0.45 eV, but with an ε₂ of 5.6 that is too damped to count as a plasmon. The lowest zero that is sharp, or has little loss, is the plasmon at 14.99 eV.", "Up to 8 eV, the mean ε₂ of the transitions between bands has local peaks of 17 at 1.2 eV and 6.8 at 7.3 eV. It is already over 1 at 0.3 eV, the lowest energy that is looked at, so no onset is given. A clear window, in which it stays under 1 just above the plasmon, is looked for only where the plasmon lies under 5 eV.", "At 633 nm, depending on the polarisation, the reflectance runs from 39 to 41%, a contrast of 2 points.", "The absorption of a small sphere of it in water has no strong, clear peak between 0.5 and 5 eV, but rises to 46 μm² per μm³ by 5 eV. The sphere's plasmon needs ε₁ near −3.5 and a small ε₂.", "The order of its spins splits polarisations that the structure makes alike, so its contrast between polarisations and any hyperbolic range may owe something to that order, and aren't given as values.", "The remaining notes are on the crystal's structure and ground state.", "r²SCAN+rVV10 can choose the wrong magnetic order in a metal."]}, "run_times": {"this_property": ["r²SCAN+rVV10 single point with independent-particle optics (4 atoms, 1,728 k-points, 58 empty bands, spin-polarised): 4.5 min on 16 vCPUs (AMD EPYC)."]}}